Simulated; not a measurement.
{"step": "Al(CH3)2Br* → Al(CH3)2* + Br*", "face": "Al₃Ta(110)", "about": "Part of a network of reactions for the thermal atomic layer deposition of Al3Ta on itself. The slab was cut from the crystal at rev-vdW-DF2's lattice (a = 3.846, c = 8.550 Å), and is 8.1 Å thick, with its lowest 57% of atoms held and Al outermost. In rev-vdW-DF2 it had the lowest surface energy of 23 endings of 9 low-index faces that aren't polar, each in its smallest cell, at chemical potentials midway between those of the film's equilibria with its two neighbouring solids. In rev-vdW-DF2's tests of this slab with Cl, CO and an adatom, a finer k-mesh than the energies' moved an energy of adsorption by up to 0.01 eV (0.7%), a wider cell (where the site was the same) by 0.01 eV (0.6%), and more held layers by 0.04 eV (2.3%), where the percentages are of those energies' mean size.", "method": "Plane-wave PAW DFT in our DFT code. rev-vdW-DF2 made the structures and vibrations, from starts that learned potentials proposed, and r²SCAN+rVV10, optB88-vdW and RPBE are single points on those structures. optB88-vdW is close kin to rev-vdW-DF2, so their agreement shows little, and RPBE has no dispersion, so it binds large fragments too weakly. A star marks what is adsorbed. Each fragment is alone in its cell on a clean face, where a film that grows is crowded and rough. Energies are electronic, with no zero-point energy unless they say so. The slab is Al66Ta18, with its lowest 48 atoms held, in a cell of 1.40 nm² by 25 Å, with a dipole correction. Its k-mesh is 2×2 shifted for structures and 3×3 for energies, which are extrapolated from a Gaussian smearing of 0.2 eV. Each energy had a search for lower electronic states. rev-vdW-DF2's also tested for a magnet, and the other methods have spin only where it found one. Wavenumbers are with the slab held still, so by the reduced mass the stretch of a bond to one of its atoms is too low, by up to about half where that atom is much the lighter. Reactants and products are each at their lowest found, and apart, from runs that aren't among those timed here. Free molecules and solids were relaxed in rev-vdW-DF2 too, in cells and meshes of their own, and each method has one cutoff for them and the slab. Atoms count as bonded within 1.22 times the sum of their covalent radii plus 0.1 Å, and hollows of different stacking aren't told apart.", "search": "The learned potential PET-MAD began 18 scans and 40 guesses with the bonds half made, and refined the lowest, which it also tried at 24 other places. Another learned potential climbed from 32 copies of the lowest tops. DFT tried 3 of the lowest paths, and a lower one may exist. Moves between sites and conformers are taken to be faster than the step. One calculator jumped between all these structures, which is the likely cause of any warning on its trajectory's energy.", "known_errors": ["Against 15 barriers of small molecules on Ru, Rh, Ir and NiAl, derived from measurements (three are those of functionals that match molecular beams, one of them RPBE), the mean absolute error was 0.41 eV (46% of the mean size) in rev-vdW-DF2, 0.50 (55%) in r²SCAN+rVV10, 0.35 (39%) in optB88-vdW and 0.16 (18%) in RPBE. On average rev-vdW-DF2 put the 7 from the gas 0.56 eV (77%) too low, the 5 splittings on the surface 0.29 eV (31%) too low and the 3 recombinations 0.28 eV (22%) too high. In rev-vdW-DF2, 29 differences between them of over 0.2 eV (0.87 on average) were 58% off, and 86% had the right sign. So rev-vdW-DF2 missed our pass mark (0.2 eV and 25%, with differences under 50% off and 85% right in sign). RPBE met it. Trends between faces are barely tested. No measured case had a halogen, a precursor or a large ligand, or was on Mo or a silicide.", "In all 26 whole reactions that were checked against tabulated enthalpies (of metal halides, carbonyls and RuO₄), all four methods put the way from the gaseous precursor to the film too far uphill, by a mean 1.6 to 1.9 eV a molecule (47% to 57% of the mean size). Their spread doesn't show this error, and how it's shared among the steps is unknown.", "A random 162 steps were searched again on PET-MAD alone, about three times as hard and from another seed. In rev-vdW-DF2 its top was over 0.1 eV lower (about 14% of a typical barrier) in 24, and that much higher in 11. Only 10 of the lower ones were converged saddles that lead to the products, and those were at most 0.5 eV lower.", "As a test of the program alone, VASP made r²SCAN+rVV10 single points on the same structures for 1099 steps of smaller fragments without spin. Its barriers differed from our DFT code's by a mean 0.004 eV (0.6% of their mean size), and by at most 0.03."], "outcome": "The top is a saddle that was converged on DFT's forces, with a negative curvature along its mode. DFT relaxations from its two sides gave the structures before and after it. Those could stop at 0.05 eV/Å, so either may be a shelf and no true minimum.", "top_above_the_reactants_eV": {"rev-vdW-DF2": 0.36, "r²SCAN+rVV10": 0.41, "optB88-vdW": 0.37, "RPBE": 0.36, "range": "0.05 eV, 13% of their mean size (0.05 eV without RPBE)"}, "top_above_the_free_molecule_eV": {"rev-vdW-DF2": -1.19, "r²SCAN+rVV10": -1.32, "optB88-vdW": -1.16, "RPBE": -0.29, "range": "1.03 eV, 104% of their mean size (0.16 eV without RPBE)", "signs": "agree"}, "reaction_energy_eV": {"rev-vdW-DF2": 0.35, "r²SCAN+rVV10": 0.46, "optB88-vdW": 0.33, "RPBE": 0.23, "range": "0.23 eV, 67% of their mean size (0.13 eV without RPBE)", "signs": "agree"}, "rates": {"about": "By transition-state theory, at kT/h over the highest in free energy of the top and the two sides, with no tunnelling, diffusion or count of equivalent paths. Where two fragments meet, a constant is per site, and is to be multiplied by both coverages. The adsorbate's atoms vibrate harmonically on a rigid slab, with imaginary modes and those under 50 cm⁻¹ raised to that, which understates the entropy of what is loosely bound.", "°C": [200, 300, 400], "forward": {"rev-vdW-DF2_zero_point_change_to_the_top_eV": 0.0, "rev-vdW-DF2_prefactor_over_the_top_at_300_°C_per_s": "1.4e+12", "log10_rate_constant_per_s": {"rev-vdW-DF2": [8.2, 8.9, 9.4], "r²SCAN+rVV10": [7.8, 8.5, 9.1], "optB88-vdW": [8.2, 8.9, 9.4], "RPBE": [8.3, 9.0, 9.5], "range": [0.5, 0.5, 0.4], "range_without_RPBE": [0.4, 0.4, 0.3]}}, "backward": {"rev-vdW-DF2_zero_point_change_to_the_top_eV": 0.01, "rev-vdW-DF2_prefactor_over_the_top_at_300_°C_per_s": "1.9e+11", "log10_rate_constant_per_s": {"rev-vdW-DF2": [11.0, 11.0, 11.1], "r²SCAN+rVV10": [11.7, 11.6, 11.6], "optB88-vdW": [10.8, 10.8, 10.9], "RPBE": [9.8, 10.1, 10.2], "range": [1.9, 1.5, 1.4], "range_without_RPBE": [0.9, 0.8, 0.7]}}, "from_the_gas": {"about": "Of an ideal gas that is trapped at every collision, and then either leaves or takes this step, on 15 sites a nm².", "collisions_per_site_and_s_at_10_Pa": [6900.0, 6300.0, 5800.0], "log10_chance_per_collision": {"rev-vdW-DF2": [0.0, 0.0, 0.0], "r²SCAN+rVV10": [0.0, 0.0, 0.0], "optB88-vdW": [0.0, 0.0, 0.0], "RPBE": [-3.6, -3.9, -4.2], "range": [3.6, 3.9, 4.2], "range_without_RPBE": [0.0, 0.0, 0.0]}}}, "in_rev-vdW-DF2": {"apart": {"Al(CH3)2Br*": "Al to 3 Al and 1 Ta; Br to 1 Al; C to 1 Al", "Al(CH3)2*": "Al to 4 Al and 1 Ta", "Br*": "Br to 2 Al"}, "along_the_path": {"before": {"eV_against_the_top_on_the_structures_mesh": -0.12, "parting_Al1–Br2_Å": 2.56, "bonded": "Al to 3 Al and 1 Ta; Br to 1 Al; C to 1 Al"}, "top": {"eV_against_the_top_on_the_structures_mesh": 0.0, "parting_Al1–Br2_Å": 3.43, "bonded": "Al to 3 Al and 1 Ta; Br to 1 Al; C to 1 Al"}, "after": {"eV_against_the_top_on_the_structures_mesh": -0.05, "parting_Al1–Br2_Å": 3.9, "bonded": "Al to 3 Al and 1 Ta; Br to 2 Al; C to 1 Al"}}, "at_the_top": {"bonds_to_the_slab_Å": {"Al1–Al(s)": [2.61, 2.88, 3.15], "Al1–Ta(s)": [2.68], "Br2–Al(s)": [2.45], "C7–Al(s)": [2.13]}, "own_bonds_Å": {"Al1–C3": 1.97, "Al1–C7": 2.31}, "bader_charge_e": -1.07, "bader_charges_e": {"Al1": 1.25, "Br2": -0.78, "C3": -0.71, "C7": -0.87}, "work_function_eV": {"clean": 4.01, "with_it": 4.17}, "d_band_centre_of_the_bonded_atoms_when_clean_eV": 0.47, "largest_move_of_a_slab_atom_Å": 0.22, "wavenumbers_cm-1": "22i 36 74 109 121 139 150 180 187 213 241 275 386 552 604 630 638 683 1177 1202 1373 1380 1393 1399 2868 2918 2926 2994 3004 3007", "structure_Å": "Al1 0.00 0.00 1.40; Br2 -2.66 -1.91 2.44; C3 0.69 -0.92 3.00; H4 1.78 -0.72 3.10; H5 0.55 -2.01 2.97; H6 0.20 -0.55 3.91; C7 0.54 2.08 2.26; H8 1.43 1.86 2.88; H9 -0.35 1.79 2.86; H10 0.45 3.18 2.20; Ta(s) -0.57 -0.15 -1.22; Al(s) 0.82 -2.34 -0.07; Al(s) -1.98 1.98 -0.06; Al(s) 0.84 2.13 0.15; Al(s) -1.95 -2.30 0.13"}}, "notes": ["No barrier was sought between the gas and its adsorbed state.", "In r²SCAN+rVV10 the top lies below the reactants or the products, so the barrier is only the rise to the higher of those."], "run_times": ["a search for a fragment's poses with the learned potential PET-MAD (94 atoms): 417 s on 16 vCPUs (AMD EPYC).", "a search for a step's saddles with the learned potential PET-MAD (94 atoms): 799 s on 16 vCPUs (AMD EPYC).", "rev-vdW-DF2 search for a saddle and its ends in our DFT code, with the learned potential PET-MAD choosing the steps, 2 runs (94 atoms): 302 to 687 s each on 16 vCPUs (AMD EPYC).", "rev-vdW-DF2 relaxation of a slab in our DFT code (84 atoms): 35 s on 16 vCPUs (AMD EPYC).", "rev-vdW-DF2 single point on a slab in our DFT code, with a search for lower electronic states, 3 runs (84 to 94 atoms): 18 to 240 s each on 16 vCPUs (AMD EPYC).", "r²SCAN+rVV10 single point on a slab in our DFT code, with a search for lower electronic states, 2 runs (84 to 94 atoms): 126 to 130 s each on 16 vCPUs (AMD EPYC).", "optB88-vdW single point on a slab in our DFT code, with a search for lower electronic states, 2 runs (84 to 94 atoms): 29 to 177 s each on 16 vCPUs (AMD EPYC, Intel Xeon).", "RPBE single point on a slab in our DFT code, with a search for lower electronic states, 2 runs (84 to 94 atoms): 28 to 44 s each on 16 vCPUs (AMD EPYC).", "searches for saddles and their ends with a learned potential, and not DFT (94 atoms): 21 s on one shared H100.", "rev-vdW-DF2 force constants of an adsorbate by finite differences in our DFT code, 2 runs (94 atoms): 1,063 to 1,177 s each on 16 vCPUs (Intel Xeon)."]}